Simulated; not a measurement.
{"property": "formation energy and charge levels of a defect in a 2D semiconductor or insulator", "host": "monolayer WS₂ (2H)", "formula": "WS2", "defect": "Si on a site of W beside an adatom of H", "symbol": "Si_W–H_ad", "series": ["Atoms on a site of W, beside an adatom of H, in monolayer WS₂, with what is put in changing", "Monolayers with Si on the site of a cation beside H as an adatom, with the host changing"], "method": "Plane-wave PAW DFT in our DFT code, on a free-standing monolayer that repeats only in its plane, with no symmetry and no vibrations. r²SCAN+rVV10 made 108 rough relaxations in a cell of 48 sites at one k-point, from different sites, remade bonds, random moves and net spins, and from the lowest neutral shapes among 120 relaxations in a learned potential. The search had no starts from the learned potential PET-MAD. In 3,051 other cases its starts gave a neutral form over 0.1 eV (4% of a typical gap) below the other first starts' in 1.0%, and such a form of another defect in 2.4%. That test covered only neutral states. r²SCAN+rVV10 relaxed the lowest few at each charge in the main cell of 108 sites at Γ, and HSE06, which has no dispersion here, relaxed the lowest few of those, and each charge's shape at the next. r²SCAN+rVV10 also tried HSE06's lowest. rev-vdW-DF2 relaxed only r²SCAN+rVV10's lowest, or failing that HSE06's. Each of these three functionals has its own lattice, which is held. Forces were brought under 0.025 eV/Å. The charges from −2 to +2 were tried. The screened hybrid is a single point on HSE06's structure. It is r²SCAN with a share of exact exchange that follows the sheet's calculated screening, from 7% at short range to 100% at long range. Spin–orbit coupling is only in the values that name it, which are single points with any moment along the normal. Each listed charge's lowest state in the main cell was tested by our DFT code's search for lower electronic states. A charged cell is corrected to a lone defect by our own form of the dielectric-slab correction (after Komsa and others, Phys. Rev. X 4, 031044), with r²SCAN+rVV10's static polarisabilities and the far atoms' potentials.", "lab_check_and_known_error": "This kind missed its lab check for levels, sites and ionisation energies, and passed it for the type of doping. The levels were measured by tunnelling in Mo and W dichalcogenides on substrates, while these sheets are free, and are themselves uncertain by 0.1 to 0.35 eV. With spin–orbit shifts added, HSE06's one-electron levels missed 21 measured depths by 0.30 eV on average (14% of the gap, against a mark of 10%), mostly by being shallower, and ordered 87% of clearly different pairs rightly. Its charge transition levels missed 12 by 0.29 eV (15%), the screened hybrid's by 0.27 (14%), and both ordered only 55% rightly. HSE06 had the measured type of doping in 24 of 26 cases, and the site, shape or spin in 10 of 14, some of them measured on thicker crystals, and two hosts' ionisation energies missed by 3% on average. Before doubtful measurements were set aside those were 25 of 29, 10 of 15 and, for three hosts, 6%. No formation energy was checked against a measurement. In r²SCAN+rVV10, and mostly in Mo and W dichalcogenides, a cell about twice as large moved formation energies and levels by 0.02 eV on average (under 1% of the mean energy or gap), though a shallow carrier's can move by 0.2. In that functional VASP repeated 49 formation energies to 0.02 eV on average (0.7% of their mean size), and 99 levels to under 0.01 eV (0.3% of the gap). In 59 cases from across this kind, a search with three times the starts found an HSE06 state that was over 0.1 eV lower (4% of a typical gap) at 10 of 195 charges, by up to 0.85 eV, though at none in a Mo or W dichalcogenide.", "definitions": "A defect counts as named while its guests stay near their sites and no other atom leaves its own by most of a bond. Other defects of the same atoms, such as swaps, weren't searched in full. Charge transition levels are thermodynamic, between the lowest shapes and spins found at each charge, and include the weakly screened energy of charging a sheet in vacuum. Of the band gaps, only the screened hybrid's and G₀W₀'s have that energy too, so a level just beyond another method's edge (a negative depth) can be inside a free sheet's gap. The screened hybrid's depths can be a few tenths of an eV too large, as its gap is mostly wider than G₀W₀'s and lacks spin–orbit coupling. A substrate or a dielectric would narrow the gap, and make donors and acceptors shallower. A carrier spreads over the cell if its mean weight on the outer half of the atoms is over 60% of that on all. A charge that is only such a carrier isn't counted, and a method that doesn't hold a charge has no value for its levels. A defect that is positive at mid-gap acts as a donor, and one that is negative as an acceptor, while a neutral one may still be a deep trap. There two charges are given where a level lies within 0.1 eV, and a neutral defect's spread carrier counts as given up. The screening length is 2π times the in-plane polarisability. One-electron levels are Kohn–Sham eigenvalues above that method's valence band, aligned by the far atoms with no charge correction. They're among the ten bands on either side of the last filled one, less those that spread over the cell. Without spin or spin–orbit coupling each holds two electrons. HSE06's solid reservoirs have r²SCAN+rVV10's cells, which are scaled to its own minimum unless they hold layers, chains or molecules. In a limit that is rich in one of the host's elements, the monolayer sets the other's, and no further compound is considered. A method in which the monolayer is unstable against its elements has no such limits. Heights count from the bent sheet, and nearest atoms are in Å from the defect's middle, with z along the normal. Moments are Hirshfeld's. A small v is a vacancy.", "notes": ["Si_W–H_ad(+1) has another spin within 0.05 eV in HSE06, so its spin is undecided.", "Si_W–H_ad(+1) has opposed moments in HSE06, which favours them, so it may be a broken-symmetry stand-in for the true spin state. Its largest moment is 0.4 μB there, and 0.3 in r²SCAN+rVV10.", "In r²SCAN+rVV10 the level to the charge +2 lies well inside the valence band, and isn't listed.", "At the charge -2, r²SCAN+rVV10 didn't hold a further electron at the defect."], "host_values": {"lattice_constants_Å": {"HSE06": [3.159], "r²SCAN+rVV10": [3.17], "rev-vdW-DF2": [3.173]}, "bonds_in_HSE06_Å": {"W–S": [2.4]}, "band_gap_eV": {"HSE06": 2.36, "screened hybrid": 2.93, "r²SCAN+rVV10": 1.97, "rev-vdW-DF2": 1.86, "r²SCAN+rVV10 with spin–orbit coupling": 1.71, "G₀W₀ from r²SCAN, on HSE06's structure": 2.7}, "valence_band_from_the_vacuum_eV": {"HSE06": -6.11, "screened hybrid": -6.43, "r²SCAN+rVV10": -5.95, "rev-vdW-DF2": -5.93, "r²SCAN+rVV10 with spin–orbit coupling": -5.72}, "static_screening_length_in_r²SCAN+rVV10_Å": 37.7, "formation_energy_eV_per_formula_unit": {"HSE06": -2.74, "r²SCAN+rVV10": -2.55, "rev-vdW-DF2": -2.49}}, "formation_energy_when_neutral_eV": {"from diamond-structure Si, H₂ gas and bcc W": {"HSE06": 3.91, "r²SCAN+rVV10": 3.68, "rev-vdW-DF2": 3.71}, "on the two limits": "They are lower bounds, since a guest's own compounds with the host's elements may form first, which can raise them by several eV.", "W-rich, with Si from diamond-structure Si and H from H₂ gas": {"HSE06": 3.91, "r²SCAN+rVV10": 3.68, "rev-vdW-DF2": 3.71}, "S-rich, with Si from diamond-structure Si and H from H₂ gas": {"HSE06": 1.17, "r²SCAN+rVV10": 1.13, "rev-vdW-DF2": 1.22}}, "energy_to_part_it_into_its_two_neutral_defects_eV": {"HSE06": 2.45, "r²SCAN+rVV10": 2.35, "rev-vdW-DF2": 2.35}, "charge_with_the_Fermi_level_at_mid_gap": {"HSE06": "0 or -1", "screened hybrid": "0 or -1", "r²SCAN+rVV10": "0 or -1", "rev-vdW-DF2": "0 or -1"}, "charges_stable_within_the_gap": {"HSE06": [1, 0, -1], "screened hybrid": [1, 0, -1]}, "charge_transition_levels": [{"transition": "(+1/0)", "from_the_vacuum_eV": {"HSE06": -5.84, "screened hybrid": -5.84, "r²SCAN+rVV10": -5.85, "rev-vdW-DF2": -5.92, "r²SCAN+rVV10 with spin–orbit coupling": -5.81}, "above_the_valence_band_eV": {"HSE06": 0.28, "screened hybrid": 0.59, "r²SCAN+rVV10": 0.11, "rev-vdW-DF2": 0.01, "r²SCAN+rVV10 with spin–orbit coupling": -0.08}, "below_the_conduction_band_eV": {"HSE06": 2.09, "screened hybrid": 2.34, "r²SCAN+rVV10": 1.87, "rev-vdW-DF2": 1.85, "r²SCAN+rVV10 with spin–orbit coupling": 1.79}}, {"transition": "(0/-1)", "from_the_vacuum_eV": {"HSE06": -4.97, "screened hybrid": -4.96, "r²SCAN+rVV10": -4.93, "rev-vdW-DF2": -4.97, "r²SCAN+rVV10 with spin–orbit coupling": -4.89}, "above_the_valence_band_eV": {"HSE06": 1.15, "screened hybrid": 1.47, "r²SCAN+rVV10": 1.02, "rev-vdW-DF2": 0.95, "r²SCAN+rVV10 with spin–orbit coupling": 0.83}, "below_the_conduction_band_eV": {"HSE06": 1.22, "screened hybrid": 1.46, "r²SCAN+rVV10": 0.95, "rev-vdW-DF2": 0.91, "r²SCAN+rVV10 with spin–orbit coupling": 0.88}}], "agreement_of_the_methods": "HSE06, r²SCAN+rVV10 and rev-vdW-DF2 agree on the sign of the formation energy from the elements, and span 0.23 eV, or 6% of the largest. HSE06, screened hybrid, r²SCAN+rVV10 and rev-vdW-DF2 agree on its charge at mid-gap, though a level lies close to there. From the vacuum, the 4 functionals' (+1/0) levels span 0.08 eV, or 3% of HSE06's gap. From the vacuum, the 4 functionals' (0/-1) levels span 0.04 eV, or 2% of HSE06's gap.", "states": [{"charge": 1, "method": "HSE06", "net_spin_μB": 0, "structure": "One Si lies 0.29 Å along the normal and 0.55 Å sideways from a site of W, with 5 S at 2.21 (×2), 2.26 (×2) and 2.31 Å and 2 W at 2.75 Å. From it, that site's other neighbours are 1 S at 3.28 Å. One H lies 1.18 Å beyond the sheet's outer plane of atoms, leaning from its nearest atom, with 1 S at 1.35 Å. The sheet bends by 0.1 Å across the cell. The Si and the H are 4.62 Å apart.", "largest_moments_μB": ["W -0.38", "W 0.38", "W -0.28", "W 0.28"], "Bader_charges_e": ["Si +2.26", "H +0.03"], "one_electron_levels_in_the_gap_eV": {"HSE06": ["0.91: up, empty, 63% on W, 34% on S", "2.17: up, empty, 71% on W, 28% on S", "0.91: down, empty, 63% on W, 34% on S", "2.17: down, empty, 71% on W, 28% on S"], "r²SCAN+rVV10 with spin–orbit coupling": ["0.35 (×2): empty"]}, "charge_correction_eV": 0.81, "nearest_atoms": ["Si 1.47 0.85 -0.29", "H -1.47 -0.85 2.84", "S -0.72 -0.41 1.81", "S -0.41 -0.24 -1.08", "S 2.47 -0.32 1.37", "S 0.96 2.49 -1.68", "S 2.64 -0.41 -1.68", "S 0.96 2.30 1.37", "S -3.86 -0.36 1.69", "S -2.24 -3.16 1.69", "W 2.63 3.33 -0.09", "W 4.20 0.61 -0.09", "W -2.28 0.56 0.17", "W -0.66 -2.26 0.17", "W -0.62 3.38 -0.04", "W 2.62 -2.23 -0.03", "S 4.21 2.43 -1.65", "S 4.17 2.40 1.49", "S -2.16 2.46 1.60", "S 1.05 -3.10 1.61"], "next_states_found": [{"higher_by_eV": {"HSE06": 0.02}, "net_spin_μB": 2, "structure": "One Si lies 0.27 Å along the normal and 0.56 Å sideways from a site of W, with 5 S at 2.20 (×2), 2.26 (×2) and 2.34 Å and 2 W at 2.74 Å. From it, that site's other neighbours are 1 S at 3.28 Å. One H lies 1.19 Å beyond the sheet's outer plane of atoms, leaning from its nearest atom, with 1 S at 1.35 Å. The sheet bends by 0.1 Å across the cell. The Si and the H are 4.61 Å apart."}, {"higher_by_eV": {"HSE06": 0.17}, "net_spin_μB": 2, "structure": "One Si lies 0.30 Å along the normal and 0.56 Å sideways from a site of W, with 5 S at 2.20 (×2), 2.28 (×2) and 2.32 Å and 2 W at 2.75 Å. From it, that site's other neighbours are 1 S at 3.58 Å. One H lies 1.78 Å along the normal and 0.86 Å sideways from a site of W, with 1 S at 1.35 Å. The sheet bends by 0.2 Å across the cell. The Si and the H are 2.58 Å apart."}]}, {"charge": 0, "method": "HSE06", "net_spin_μB": 1, "structure": "One Si lies 0.28 Å along the normal and 0.54 Å sideways from a site of W, with 5 S at 2.21 (×2), 2.24 and 2.29 (×2) Å and 2 W at 2.76 Å. From it, that site's other neighbours are 1 S at 3.23 Å. One H lies 1.15 Å beyond the sheet's outer plane of atoms, leaning from its nearest atom, with 1 S at 1.35 Å. The Si and the H are 4.57 Å apart.", "largest_moments_μB": ["W 0.39", "W 0.26"], "Bader_charges_e": ["Si +2.29", "H +0.01"], "one_electron_levels_in_the_gap_eV": {"HSE06": ["0.40: up, filled, 65% on W, 33% on S", "2.23: up, empty, 72% on W, 27% on S", "0.40: down, filled, 63% on W, 33% on S", "1.02: down, empty, 63% on W, 34% on S"], "r²SCAN+rVV10 with spin–orbit coupling": ["0.22 (×2): filled", "0.48: empty"]}, "nearest_atoms": ["Si 1.45 0.86 -0.28", "H -1.45 -0.86 2.80", "S -0.68 -0.41 1.79", "S -0.39 -0.23 -1.09", "S 2.44 -0.30 1.36", "S 2.62 -0.40 -1.66", "S 0.97 2.51 -1.67", "S 0.97 2.34 1.37", "S -2.21 -3.15 1.67", "S -3.84 -0.36 1.68", "W 4.20 0.61 -0.09", "W 2.63 3.35 -0.09", "W -2.26 0.56 0.16", "W -0.60 -2.26 0.15", "W 2.58 -2.24 -0.03", "W -0.61 3.40 -0.03", "S 4.21 2.43 -1.65", "S 1.05 -3.13 1.61", "S -2.15 2.46 1.60", "S 4.17 2.41 1.50"], "next_states_found": [{"higher_by_eV": {"HSE06": 0.16}, "net_spin_μB": 1, "structure": "One Si lies 0.30 Å along the normal and 0.54 Å sideways from a site of W, with 5 S at 2.21 (×2), 2.26 (×2) and 2.30 Å and 2 W at 2.77 Å. From it, that site's other neighbours are 1 S at 3.52 Å. One H lies 1.78 Å along the normal and 0.82 Å sideways from a site of W, with 1 S at 1.35 Å. The sheet bends by 0.1 Å across the cell. The Si and the H are 2.54 Å apart."}]}, {"charge": -1, "method": "HSE06", "net_spin_μB": 0, "structure": "One Si lies 0.26 Å along the normal and 0.53 Å sideways from a site of W, with 5 S at 2.21 (×2), 2.25 (×2) and 2.27 Å and 2 W at 2.78 Å. From it, that site's other neighbours are 1 S at 3.18 Å. One H lies 1.13 Å beyond the sheet's outer plane of atoms, leaning from its nearest atom, with 1 S at 1.35 Å. The Si and the H are 4.52 Å apart.", "Bader_charges_e": ["Si +2.33", "H -0.01"], "one_electron_levels_in_the_gap_eV": {"HSE06": ["0.14: filled, 60% on W, 36% on S, 5% on Si", "0.41: filled, 61% on W, 34% on S", "0.58: filled, 65% on W, 34% on S"], "r²SCAN+rVV10 with spin–orbit coupling": ["0.24 (×2): filled", "0.43 (×2): filled"]}, "charge_correction_eV": 0.75, "nearest_atoms": ["Si 1.45 0.84 -0.26", "H -1.45 -0.84 2.77", "S -0.66 -0.38 1.77", "S -0.37 -0.22 -1.09", "S 0.97 2.31 1.37", "S 2.49 -0.31 1.37", "S 2.64 -0.41 -1.65", "S 0.97 2.49 -1.65", "S -2.20 -3.13 1.66", "S -3.82 -0.34 1.66", "W 4.21 0.59 -0.08", "W 2.62 3.35 -0.08", "W -2.24 0.61 0.14", "W -0.59 -2.24 0.14", "W -0.65 3.36 -0.03", "W 2.59 -2.24 -0.03", "S 4.20 2.42 -1.63", "S -2.17 2.47 1.60", "S 1.05 -3.12 1.60", "S 4.16 2.40 1.50"], "next_states_found": [{"higher_by_eV": {"HSE06": 0.17}, "net_spin_μB": 0, "structure": "One Si lies 0.28 Å along the normal and 0.53 Å sideways from a site of W, with 5 S at 2.21 (×2), 2.25 and 2.27 (×2) Å and 2 W at 2.78 Å. From it, that site's other neighbours are 1 S at 3.46 Å. One H lies 1.78 Å along the normal and 0.80 Å sideways from a site of W, with 1 S at 1.35 Å. The Si and the H are 2.49 Å apart."}]}], "lowest_neutral_shapes_of_the_search": [{"method": "r²SCAN+rVV10, roughly, in the small cell", "above_the_lowest_eV": 0.0, "net_spin_μB": 1, "structure": "One Si lies 0.28 Å along the normal and 0.55 Å sideways from a site of W, with 5 S at 2.21 (×2), 2.24, 2.27 and 2.33 Å and 2 W at 2.77 Å. From it, that site's other neighbours are 1 S at 3.25 Å. One H lies 1.16 Å beyond the sheet's outer plane of atoms, leaning from its nearest atom, with 1 S at 1.35 Å. The Si and the H are 4.59 Å apart."}, {"method": "r²SCAN+rVV10, roughly, in the small cell", "above_the_lowest_eV": 0.0, "net_spin_μB": 1, "structure": "One Si lies 0.31 Å along the normal and 0.55 Å sideways from a site of W, with 5 S at 2.20, 2.22, 2.27 (×2) and 2.32 Å and 2 W at 2.76 Å. From it, that site's other neighbours are 1 S at 3.55 Å. One H lies 1.78 Å along the normal and 0.85 Å sideways from a site of W, with 1 S at 1.35 Å. The Si and the H are 2.57 Å apart."}], "run_times": ["r²SCAN+rVV10 single point in our DFT code (48 atoms): 13 s on 4 vCPUs (AMD EPYC).", "r²SCAN+rVV10 rough relaxations of the search, up to eight in turn, in our DFT code, 17 runs (49 atoms): 138 to 1,638 s each on 4 vCPUs (AMD EPYC 9755).", "relaxations with a learned potential, and not DFT (49 atoms): 3 s on one shared H100.", "r²SCAN+rVV10 single point in our DFT code, 5 runs (108 to 109 atoms): 25 to 131 s each on 16 vCPUs (AMD EPYC, AMD EPYC 9755, Intel Xeon 6975P-C).", "r²SCAN+rVV10 relaxation in our DFT code, 13 runs (109 atoms): 90 to 264 s each on 16 vCPUs (AMD EPYC 9755, Intel Xeon 6975P-C).", "HSE06 single point in our DFT code (108 atoms): 15 s on one H200.", "HSE06 relaxation in our DFT code, 8 runs (109 atoms): 12 to 24 s each on one H100.", "HSE06 search for a lower electronic state in our DFT code, 3 runs (109 atoms): 42 to 63 s each on one H100.", "r²SCAN+rVV10 search for a lower electronic state in our DFT code, 3 runs (109 atoms): 362 to 531 s each on 16 vCPUs (AMD EPYC 9755).", "screened hybrid single point in our DFT code (108 atoms): 26 s on one H100.", "screened hybrid single point with a search for a lower electronic state in our DFT code, 3 runs (109 atoms): 39 to 112 s each on one H100.", "rev-vdW-DF2 single point in our DFT code (108 atoms): 22 s on 16 vCPUs (AMD EPYC).", "rev-vdW-DF2 relaxation with a search for a lower electronic state in our DFT code, 3 runs (109 atoms): 112 to 754 s each on 16 vCPUs (AMD EPYC 9755).", "r²SCAN+rVV10 spin–orbit single point in our DFT code (108 atoms): 12 s on one H200.", "r²SCAN+rVV10 spin–orbit single point with a search for a lower electronic state in our DFT code, 3 runs (109 atoms): 17 to 35 s each on one H100."]}